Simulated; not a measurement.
{"formula": "LiAlSi", "space_group": "F-43m", "property": "surface energy and band edges", "of": {"face": "(1 0 0)", "termination": "half a plane of Si, with LiAl at 1.48 Å beneath it as cut"}, "method": {"name": "r²SCAN on a slab, with HSE06 for the band edges that are marked so", "program": "dft", "known_error": "In our tests on ten faces, ionisation energies were on average 0.4 eV off in HSE06 and 0.8 in r²SCAN, and up to 1.1 and 1.7 too low (MgO), and seven faces' affinities 0.3 and 0.4 eV off on average, and up to 0.9 and 1.2; the surface energy is untested."}, "notes": ["The cut leaves half of one plane on each side, and a face that ends in a whole plane can have very different values.", "The slab is bare and stoichiometric. A learned potential (PET-OMat) chose its cut and starting positions, from which r²SCAN relaxed it, with its middle held. A reconstruction may have been missed."], "caution": "The crystal's structure or ground state is in some doubt; see the notes after the results.", "structure": {"cell": {"a": 5.918}, "sites": [["Li", "4a", 0, 0, 0], ["Al", "4b", 0.5, 0.5, 0.5], ["Si", "4c", 0.25, 0.25, 0.25]], "relaxed_in": "r²SCAN", "starting_structure": "a measured one from the Crystallography Open Database", "slab": {"atoms": 42, "thickness_A": 20.7, "surface_cell": {"a": 5.92, "b": 5.92, "gamma": 90.0}}}, "values": {"surface_energy_J_per_m2": 1.49, "ionisation_energy_eV": 4.79, "electron_affinity_eV": 4.48, "ionisation_energy_hse06_eV": 4.93, "electron_affinity_hse06_eV": 4.45, "gap_at_face_eV": 0.31, "tensile_surface_stress_averaged_over_directions_N_per_m": 0.1, "outer_atoms_move_out_from_slab_middle_A": {"Si": 0.14}}, "ground_state": {"method": "r²SCAN", "program": "dft", "energy_above_hull_meV_per_atom": 0, "magnetic_order": "none"}, "notes_on_the_results": {"notes": ["The cut breaks 11.4 Al–Si (2.56 Å) and 11.4 Li–Si (2.56 Å) bonds per nm², besides 11.4 Li–Al (2.96 Å) contacts, for the two new faces together.", "Another cut of this face gives 1.43 J/m², as the mean of its two sides.", "Another cut of this face gives 1.36 J/m², as the mean of its two sides.", "The remaining notes are on the crystal's structure and ground state.", "In r²SCAN, a gap as narrow as this crystal's is often half the real one, or less."]}, "run_times": {"this_property": ["The learned potential PET-OMat, first guess at the structure, which DFT may not use (3 atoms): 11 s on 4 vCPUs (AMD EPYC).", "The learned potential PET-OMat, screening and relaxations of candidate slabs, 5 runs (at most 128 atoms): from 41 s to 96 s (both of those: 1 face) on 16 vCPUs, summing to 5.6 min.", "r²SCAN single point, 11 runs: from 6 s (3 atoms, 490 k-points) to 60 s (6 atoms, 2,002 k-points) on 4 vCPUs (AMD EPYC), summing to 3.7 min.", "r²SCAN single point, 30 runs: from 10 s (54 atoms, 6 k-points, cell with vacuum) to 2.3 min (72 atoms, 56 k-points, cell with vacuum) on 16 vCPUs (AMD EPYC), summing to 21 min.", "r²SCAN single point, 4 runs: from 9 s (3 atoms, 3,211 k-points) to 33 s (3 atoms, 3,744 k-points) on 4 vCPUs, summing to 1.7 min.", "r²SCAN relaxation in a fixed cell, 18 runs (cell with vacuum): from 10 s (21 atoms, 24 k-points, 5 steps) to 2.0 min (72 atoms, 25 k-points, 6 steps) on 16 vCPUs (AMD EPYC), summing to 12 min.", "r²SCAN single point with band energies, 5 runs (cell with vacuum): from 24 s (42 atoms, 25 k-points, bands at 28 k-points) to 65 s (42 atoms, 91 k-points, bands at 26 k-points) on 16 vCPUs (AMD EPYC), summing to 3.9 min.", "r²SCAN single point with band energies (3 atoms, 7×7×7 k-mesh, bands at 1 k-point): 3 s on 4 vCPUs (AMD EPYC).", "HSE06 single point with band energies (3 atoms, 7×7×7 k-mesh, bands at 2 k-points): 4 s on 16 vCPUs (AMD EPYC).", "HSE06 single point, 7 runs (cell with vacuum): from 21 s (21 atoms, 20 k-points) to 1.7 min (54 atoms, 9 k-points) on 16 vCPUs (AMD EPYC), summing to 6.2 min.", "Together these used 13 vCPU-hours.", "These runs were for 9 cuts of its faces together."]}}